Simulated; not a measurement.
{"formula": "K3SbSe3S", "space_group": "R3c", "property": "relaxed structure and formation energy", "method": {"name": "r²SCAN+rVV10", "program": "dft"}, "notes": ["A learned potential took the relaxation's first steps, and DFT finished it. No distortion of lower symmetry was looked for, except any that an order of spins or orbitals brings, so the crystal may be unstable against one.", "The values with spin–orbit coupling rest on a further run, with no atom moved. All the others leave it out.", "The hull is built from a list of measured and predicted phases of these elements, in the same method. Most of those were relaxed by a learned potential and then loosely by DFT, which in a few left the potential's cell as it was.", "The formation energy is relative to bcc K, rhombohedral Sb, trigonal Se and orthorhombic S₈.", "Our list of phases has no other structure of this formula, so none was compared.", "The gap in r²SCAN+rVV10 is typically 20 to 30% too narrow, by our tests."], "values": {"formation_energy_eV_per_atom": -1.039, "energy_above_hull_meV_per_atom": 1, "cohesive_energy_eV_per_atom": 3.13, "band_gap_eV": 1.92, "gap_is_direct": true, "least_direct_gap_eV": 1.92, "density_g_per_cm3": 3.43, "volume_Å3_per_atom": 30.73, "magnetic_order": "none", "formation_energy_with_spin_orbit_eV_per_atom": -1.037, "band_gap_with_spin_orbit_eV": 1.9, "least_direct_gap_with_spin_orbit_eV": 1.9, "dimensions_of_bonding": 3, "is_polar": true, "nearest_neighbours_Å": {"Sb–S": 2.35, "Sb–Se": 2.5, "K–S": 3.12}, "neighbours": {"K": "1 S at 3.12 Å and 5 Se at 3.26 to 3.53 Å", "Sb": "1 S at 2.35 Å and 3 Se at 2.50 Å [SbSSe₃ tetrahedron]", "Se": "1 Sb at 2.50 Å and 5 K at 3.26 to 3.53 Å", "S": "1 Sb at 2.35 Å and 3 K at 3.12 Å"}, "shortest_distances_of_other_pairs_Å": {"K–Sb": 3.93, "K–K": 3.95}, "lowest_mixture_of_other_formulas": [{"formula": "K3SbSe4", "space_group": "R3c", "share_of_atoms": 0.75, "formation_energy_eV_per_atom": -1.027, "structure_is_from": "the Materials Project"}, {"formula": "K3SbS4", "space_group": "Cmc2_1", "share_of_atoms": 0.25, "formation_energy_eV_per_atom": -1.079, "structure_is_from": "the Materials Project"}], "energy_above_that_mixture_meV_per_atom": 1}, "structure": {"cell": {"a": 11.346, "c": 13.231}, "sites": [["K", "18b", 0.0166, 0.4839, 0], ["Sb", "6a", 0, 0, 0.0137], ["Se", "18b", 0.0927, 0.5326, 0.7412], ["S", "6a", 0, 0, 0.3363]], "relaxed_in": "r²SCAN+rVV10", "before_relaxation": {"source": "a calculated one, made by putting other elements into a structure from the Materials Project or the Crystallography Open Database and relaxing it with the learned potential PET-OMat", "space_group": "R3c", "cell": {"a": 11.676, "c": 13.528}, "sites": [["K", "18b", 0.0204, 0.4792, 0], ["Sb", "6a", 0, 0, 0.0172], ["Se", "18b", 0.097, 0.532, 0.7436], ["S", "6a", 0, 0, 0.3424]]}}, "notes_on_the_results": {"notes": ["No moments survive from a start with parallel spins.", "The band gap is direct, at Γ."], "on_the_method": {"known_error": "On compounds with a large volume per atom in our tests, it missed measured formation enthalpies by 0.06 eV per atom and volumes by 1.7% on average. Its competing phases and elements may have used any of our builds. Put on one zero, their energies agreed within 0.13 meV per atom in nine of ten, but about one magnetic run in fifty ended in another state."}}, "run_times": {"relaxation_and_ground_state": ["The learned potential PET-MAD, first guess at the structure, which DFT may not use (16 atoms): 14 s on 4 vCPUs (Intel Xeon).", "r²SCAN+rVV10 single point, 3 runs (16 atoms): from 16 s (3×3×3 k-mesh) to 1.8 min (3×3×3 k-mesh, spin-polarised) on 4 vCPUs, summing to 2.6 min.", "r²SCAN+rVV10 relaxation (16 atoms, 3×3×3 k-mesh, 7 steps): 86 s on 4 vCPUs (AMD EPYC 7R43).", "r²SCAN+rVV10 single point with band energies, 2 runs (16 atoms, 3×3×3 k-mesh): 17 s (bands at 3 k-points) and 62 s (bands at 29 k-points) on 4 vCPUs (Intel Xeon).", "r²SCAN+rVV10+SOC single point with band energies (16 atoms, 3×3×3 k-mesh, bands at 8 k-points): 4 s on one H100 GPU.", "Together these used 22 vCPU-minutes and 4 s of an H100."]}}